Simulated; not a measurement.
{"formula": "CaCu2(P2O7)2", "space_group": "P-1", "property": "Bader charges", "method": {"name": "r²SCAN, with Bader's analysis of the density", "program": "our DFT code", "known_error": "In our tests on over 100 crystals, our DFT code's and VASP's mean charges of an element differed by 0.01 e in the median, and by about 0.3 e at most, in perchlorates, where our DFT code's match a calculation with all the electrons."}, "notes": ["Sites are numbered by element in the order of the structure's list, and are given only where an element's atoms differ by 0.05 e or more.", "A Bader charge is not an oxidation state: in a salt it's usually smaller, and in an alloy it also counts how the atoms share the space.", "Our own script averages the atoms' charges, and gives any maximum of the density on a bond between two like atoms of a non-metal or metalloid to those atoms.", "The remaining notes are on the crystal's structure and ground state.", "In our tests on oxides and fluorides of Cu or Ag that is beyond divalent, the gap in r²SCAN was typically 45 to 65% narrower than HSE06's, which may itself be too wide."], "values": {"mean_charges_e": {"Ca": 1.7, "Cu": 1.42, "P": 3.87, "O": -1.43}, "charges_of_unlike_sites_e": {"O1": -1.53, "O2": -1.29, "O3": -1.3, "O4": -1.38, "O5": -1.39, "O6": -1.51, "O7": -1.57, "O8": -1.58, "O9": -1.52, "O10": -1.33, "O11": -1.33, "O12": -1.37, "O13": -1.36, "O14": -1.53}, "mean_basin_volumes_Å3": {"Ca": 12.6, "Cu": 9.0, "P": 2.8, "O": 15.4}}, "structure": {"cell": {"a": 5.289, "b": 7.88, "c": 12.699, "alpha": 90.89, "beta": 92.59, "gamma": 89.8}, "sites": [["Ca", "2i", 0.2129, 0.1788, 0.2283], ["Cu", "2i", 0.2297, 0.1443, 0.8787], ["Cu", "2i", 0.2628, 0.6401, 0.6228], ["P", "2i", 0.1889, 0.3019, 0.512], ["P", "2i", 0.2349, 0.5322, 0.8346], ["P", "2i", 0.2655, 0.0289, 0.6678], ["P", "2i", 0.3185, 0.8098, 0.9861], ["O", "2i", 0.0349, 0.442, 0.1988], ["O", "2i", 0.0896, 0.1233, 0.7434], ["O", "2i", 0.1005, 0.6613, 0.4942], ["O", "2i", 0.1391, 0.8514, 0.6574], ["O", "2i", 0.2022, 0.9073, 0.8892], ["O", "2i", 0.1944, 0.842, 0.0862], ["O", "2i", 0.2161, 0.1115, 0.5559], ["O", "2i", 0.2857, 0.6162, 0.9498], ["O", "2i", 0.314, 0.3014, 0.4091], ["O", "2i", 0.3102, 0.4105, 0.6021], ["O", "2i", 0.3424, 0.3537, 0.8463], ["O", "2i", 0.3885, 0.1624, 0.0122], ["O", "2i", 0.4141, 0.627, 0.7611], ["O", "2i", 0.463, 0.975, 0.2994]], "relaxed_in": "r²SCAN", "starting_structure": "a calculated one from the Materials Project"}, "ground_state": {"method": "r²SCAN", "program": "our DFT code", "energy_above_hull_meV_per_atom": 84, "magnetic_order": "none"}, "notes_on_the_results": {"notes": ["The basins leave out 3% of the cell, where the density is under 0.001 electrons per bohr³."]}, "run_times": {"this_property": ["Our DFT code, r²SCAN single point with Bader charges (42 atoms, 80 k-points): 51 s on 16 vCPUs (AMD EPYC)."]}}